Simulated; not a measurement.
{"formula": "HfZrO4", "space_group": "P2_1", "property": "point defect", "of": {"defect": "Y on Hf's site"}, "method": {"name": "HSE06 supercell at one k-point, with the atoms relaxed from where r²SCAN left them after a search in PBEsol, and corrected for its size, with r²SCAN's changes of energy in a larger supercell of 192 atoms", "program": "VASP 6.6.1, with our DFT code for the band gap and the permittivities, and pydefect 0.10.1 for the correction", "known_error": "Only two deep acceptors' levels were checked, which were 0.06 and 0.13 eV deeper than measured; it binds localised holes less deeply than our study in r²SCAN, by up to 2 eV in the widest gaps; those tests had no larger supercell and no relaxation in the hybrid. This method failed a later check on impurities of many sorts, though it would have passed without the cases in Ge. It missed 11 of 52 measured levels, and we allowed at most a fifth. With each missed one put at a band edge, it was off by 17% of the gap on average, and a guess of mid-gap by 24%. That leaves out 54 more, which it hadn't settled or hadn't been run for. Of the 33 in hosts other than Ge it missed 2, and was off by 9%, against that guess's 24%."}, "notes": ["Charges from +1 to −1 were calculated, in a supercell of 96 atoms whose images lie 10.5 Å apart. There, at one mean-value k-point, away from Γ, VASP relaxed 26 defect structures with PBEsol, and then, with r²SCAN, the best at each charge that the defect held. A relaxation stops, often at its first step in the second functional, once it is predicted to gain under 4 meV more in the first or 8 meV in the second, and that gain is counted. One that runs out of steps may have up to 50 meV left. The size correction (after Kumagai and Oba) uses a static permittivity of 20 to 26 by axis.", "This Y has no valence electron left to give once the defect's charge is −1, so at +1 the further holes are on the host's atoms. Only the nearest neighbours are listed, so longer bonds may be left out.", "The remaining notes are on the crystal's structure and ground state.", "The gap in r²SCAN is typically 20 to 30% too narrow, by our tests."], "caution": "Some of these results are doubtful; see the notes after them.", "structure": {"cell": {"a": 5.051, "b": 5.078, "c": 5.267, "beta": 90.03}, "sites": [["Hf", "2a", 0.2324, 0, 0.032], ["Zr", "2a", 0.2341, 0.5011, 0.4687], ["O", "2a", 0.0367, 0.2498, 0.7327], ["O", "2a", 0.0386, 0.7501, 0.7709], ["O", "2a", 0.428, 0.1387, 0.3662], ["O", "2a", 0.4338, 0.6433, 0.133]], "relaxed_in": "r²SCAN", "starting_structure": "an ordered model of a disordered alloy, made by putting other elements into a structure from the Materials Project or the Crystallography Open Database and relaxing it with the learned potential PET-OMat"}, "values": {"host_band_gap_eV": 5.74, "stable_charges": [1, -1], "transition_levels": [{"charges": "+1/-1", "above_valence_band_eV": 0.8, "below_conduction_band_eV": 4.93}]}, "ground_state": {"method": "r²SCAN", "program": "our DFT code", "energy_above_hull_meV_per_atom": 19, "magnetic_order": "none"}, "notes_on_the_results": {"notes": ["VASP then relaxed the perfect cell and three of the defect's structures in HSE06, on the same lattice. The perfect cell's atoms moved by up to 0.03 Å, which gained 0.05 eV, and the defect's structures were given the same moves beforehand. The valence-band top is the perfect cell's highest level, moved by r²SCAN's step from its k-point to the true top. The gap of 5.74 eV is HSE06's by our DFT code on r²SCAN's structure, plus the 0.03 eV by which relaxing widened it at the cell's k-point. These values leave out spin–orbit coupling, which narrows the ground state's gap by 0.03 eV.", "With r²SCAN, VASP also relaxed the states that are stable or nearly so in a larger supercell, of 192 atoms whose images lie 14.3 Å apart, and corrected them likewise. That changed their energies by −0.02 eV at +1, −0.01 eV at 0 and −0.01 eV at −1. HSE06 wasn't run in that cell, and its energies at those charges are given the same changes.", "As the Fermi level rises through the gap, the defect's charge goes from +1 to −1. (+1/−1) lies 0.80 eV above the valence-band top and 4.93 eV below the conduction-band bottom. It takes more than one electron at once (negative U), and there the charge 0 lies 0.20 eV higher.", "Counting from the valence-band top, the study from r²SCAN's energies, in HSE06's gap of 5.71 eV on r²SCAN's structure, has (+1/0) unsettled at 0.48 eV; (0/−1) at 0.82 eV. That study's energy at a charge of 0 isn't plain r²SCAN's, whose self-interaction tends to spread a carrier. The trapped hole's energy is taken from its orbital, as calculated in the same structure without that carrier.", "At a charge of −1, it has 7 O at 2.16 to 2.37 Å, where Hf had 7 O at 2.04 to 2.27 Å. At a charge of +1, it has 7 O at 2.11 to 2.35 Å, where Hf had 7 O at 2.04 to 2.27 Å, and one O atom has moved 0.9 Å off its site, and two O have formed a bond of 1.48 Å.", "The defect's own relaxation in HSE06 gained 0.04 eV at +1, 0.01 eV at 0 and 0.01 eV at −1. With self-interaction taken out, the study in r²SCAN traps a hole 0.82 eV from the valence-band top, at a charge of 0. Methods can differ by half an eV or more on such a carrier, even on one structure.", "The following capture's numbers are only for information, and aren't settled, since one of its two states isn't counted as stable. At a charge of 0 the defect can capture an electron from the conduction-band bottom, which frees 5.13 eV. The atoms then move, by 3.0 amu^½ Å in mass-weighted distance, and give 1.29 eV to phonons, so the emission peaks at 3.84 eV. Of that relaxation, 0.29 eV is the correction for the cell's size, mostly for the ions' polarisation beyond it. The motion and its forces are only those within the cell. By the forces that set off that motion, the phonons' mean energy is 52 meV, and so the Huang–Rhys factor is 25. That makes the band 0.61 eV wide at half its height in the cold, and 0.70 eV at 300 K. The two states' parabolas cross 2.8 eV up, which is the classical barrier to capture without light. Any error in HSE06's gap passes into these energies. This capture is at the level (0/−1), 0.60 eV above the valence-band top and 5.13 eV below the conduction-band bottom. That isn't among the levels above, since the state at a charge of 0 misses being stable by 0.20 eV where it comes nearest. In that state, with one unpaired electron and 62% of the atoms' spin on one O, it has 7 O at 2.16 to 2.39 Å, where Hf had 7 O at 2.04 to 2.27 Å.", "HSE06 often makes so wide a gap too narrow, by a few tenths of an eV or, in the widest, by over 2 eV, so levels may lie further from one edge or both than is given, and one just inside the true gap may be missed.", "The functionals r²SCAN, HSE06 and DD-RSH-CAM agree that this defect can turn positive (a donor level) or negative (an acceptor level), but not on its charges: in r²SCAN it is stable at a charge of +1, 0 and −1; in HSE06 and DD-RSH-CAM at +1 and −1. A level counts here however deep it is, and needn't dope the crystal. Further charges may be stable in DD-RSH-CAM. The one level that can be compared is (+1/−1): HSE06 and DD-RSH-CAM put it 14% and 22% of the way up their gaps, and differ by 8% of the gap. Levels that aren't settled in r²SCAN are left out of this comparison, and the functionals may differ more on those. These results aren't independent: each hybrid starts from r²SCAN's structures and spins and tries no other charge, and r²SCAN takes HSE06's band edges."]}, "run_times": {"this_property": ["Our DFT code, r²SCAN single point (12 atoms, 90 k-points): 17 s on 4 vCPUs (Intel Xeon Platinum 8488C).", "Our DFT code, HSE06 single point with band energies (12 atoms, 36 k-points, bands at 9 k-points): 2.0 min on 16 vCPUs (AMD EPYC).", "Our DFT code, r²SCAN single point with band energies (12 atoms, 128 k-points, bands at 4 k-points): 21 s on 4 vCPUs (Intel Xeon).", "Our DFT code, r²SCAN DFPT Γ-point phonons, permittivity and Born charges with their ground state (12 atoms, 90 k-points, further k-points of its own for the field's response): 1.8 min on 4 vCPUs (Intel Xeon 6975P-C).", "pydefect, finite-size charge corrections, 41 runs: 2 to 4 s each on 4 vCPUs, summing to 1.7 min.", "Its runs, timed or not, include those on the perfect crystal, and the semilocal search for the defect's structures."]}}